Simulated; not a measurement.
{"formula": "Ba3Sc2WO9", "space_group": "P-3m1", "property": "infrared spectrum", "method": {"name": "r²SCAN, from the harmonic vibrations at Γ and the Born charges", "program": "dft", "known_error": "In our tests of r²SCAN on 200 measured infrared and Raman lines of 41 crystals, half of the frequencies were within 1.6% and nine in ten within 7%, soft ones worst, but no intensity was compared with a measurement."}, "notes": ["By symmetry, the optical modes are 4A1g + 5Eg, seen in Raman spectra alone; 7A2u + 9Eu, seen in infrared spectra alone; and 2A1u + A2g, seen in neither.", "Only a few kinds of bond are examined in naming a mode's motion, so it may also stretch others.", "The lines are at their harmonic, transverse frequencies. Stability away from Γ wasn't calculated. Intensities are areas, averaged over directions and for a mole of the formula as it's written. A relative one has the largest as 100, and is null where symmetry forbids the line. Brackets give the direction of the field that is absorbed. Only the main shares of the kinetic energy are given.", "The values leave out spin–orbit coupling.", "The remaining notes are on the crystal's structure and ground state.", "The gap in r²SCAN is typically 20 to 30% too narrow, by our tests."], "caution": "Some of these results are doubtful; see the notes after them.", "structure": {"cell": {"a": 5.823, "c": 7.149}, "sites": [["Ba", "1a", 0, 0, 0], ["Ba", "2d", "1/3", "2/3", 0.3243], ["Sc", "2d", "1/3", "2/3", 0.8431], ["W", "1b", 0, 0, 0.5], ["O", "3e", 0.5, 0, 0], ["O", "6i", 0.157, 0.843, 0.6546]], "relaxed_in": "r²SCAN", "starting_structure": "a calculated one, made by putting other elements into a structure from the Materials Project or the Crystallography Open Database and relaxing it with the learned potential PET-OMat"}, "values": {"infrared_active_lines": 16, "strongest_line_cm-1": 228, "its_intensity_km_per_mol": 3873, "total_intensity_km_per_mol": 18978, "highest_polar_longitudinal_frequency_cm-1": 772, "lines": [{"frequency_cm-1": 97, "symmetry": "A2u (∥ c)", "relative_intensity": 0, "raman_active": false, "kinetic_energy": "Ba 92%"}, {"frequency_cm-1": 99, "symmetry": "Eu (⊥ c)", "relative_intensity": 2, "raman_active": false, "kinetic_energy": "Ba 88%"}, {"frequency_cm-1": 102, "symmetry": "A1g", "relative_intensity": null, "raman_active": true, "kinetic_energy": "Ba 96%"}, {"frequency_cm-1": 104, "symmetry": "Eg", "relative_intensity": null, "raman_active": true, "kinetic_energy": "Ba 97%"}, {"frequency_cm-1": 123, "symmetry": "Eu (⊥ c)", "relative_intensity": 35, "raman_active": false, "kinetic_energy": "Ba 53%, O 24%, W 21%"}, {"frequency_cm-1": 126, "symmetry": "A2u (∥ c)", "relative_intensity": 19, "raman_active": false, "kinetic_energy": "Ba 51%, O 26%, W 19%"}, {"frequency_cm-1": 143, "symmetry": "A1u", "relative_intensity": null, "raman_active": false, "kinetic_energy": "O 100%"}, {"frequency_cm-1": 150, "symmetry": "Eu (⊥ c)", "relative_intensity": 6, "raman_active": false, "kinetic_energy": "O 75%"}, {"frequency_cm-1": 155, "symmetry": "A2g", "relative_intensity": null, "raman_active": false, "kinetic_energy": "O 100%"}, {"frequency_cm-1": 156, "symmetry": "Eg", "relative_intensity": null, "raman_active": true, "kinetic_energy": "O 96%"}, {"frequency_cm-1": 228, "symmetry": "Eu (⊥ c)", "relative_intensity": 100, "raman_active": false, "kinetic_energy": "O 58%, Sc 38%"}, {"frequency_cm-1": 240, "symmetry": "A2u (∥ c)", "relative_intensity": 3, "raman_active": false, "kinetic_energy": "Sc 58%, W 20%, O 18%"}, {"frequency_cm-1": 246, "symmetry": "Eu (⊥ c)", "relative_intensity": 59, "raman_active": false, "kinetic_energy": "O 83%"}, {"frequency_cm-1": 251, "symmetry": "A1u", "relative_intensity": null, "raman_active": false, "kinetic_energy": "O 100%"}, {"frequency_cm-1": 262, "symmetry": "A2u (∥ c)", "relative_intensity": 90, "raman_active": false, "kinetic_energy": "O 58%, W 22%, Sc 17%"}, {"frequency_cm-1": 288, "symmetry": "Eu (⊥ c)", "relative_intensity": 29, "raman_active": false, "kinetic_energy": "O 62%, W 30%"}, {"frequency_cm-1": 332, "symmetry": "Eg", "relative_intensity": null, "raman_active": true, "kinetic_energy": "Sc 94%", "motion": "stretches Sc–O"}, {"frequency_cm-1": 349, "symmetry": "A1g", "relative_intensity": null, "raman_active": true, "kinetic_energy": "Sc 86%"}, {"frequency_cm-1": 356, "symmetry": "Eu (⊥ c)", "relative_intensity": 0, "raman_active": false, "kinetic_energy": "O 86%"}, {"frequency_cm-1": 414, "symmetry": "A2u (∥ c)", "relative_intensity": 0, "raman_active": false, "kinetic_energy": "O 89%"}, {"frequency_cm-1": 422, "symmetry": "Eg", "relative_intensity": null, "raman_active": true, "kinetic_energy": "O 99%"}, {"frequency_cm-1": 448, "symmetry": "A1g", "relative_intensity": null, "raman_active": true, "kinetic_energy": "O 90%"}, {"frequency_cm-1": 519, "symmetry": "Eu (⊥ c)", "relative_intensity": 53, "raman_active": false, "kinetic_energy": "O 94%", "motion": "stretches Sc–O"}, {"frequency_cm-1": 550, "symmetry": "Eu (⊥ c)", "relative_intensity": 48, "raman_active": false, "kinetic_energy": "O 96%", "motion": "stretches W–O and Sc–O"}, {"frequency_cm-1": 553, "symmetry": "A2u (∥ c)", "relative_intensity": 45, "raman_active": false, "kinetic_energy": "O 97%", "motion": "stretches Sc–O and W–O"}, {"frequency_cm-1": 572, "symmetry": "Eg", "relative_intensity": null, "raman_active": true, "kinetic_energy": "O 98%", "motion": "stretches W–O and Sc–O"}, {"frequency_cm-1": 771, "symmetry": "A2u (∥ c)", "relative_intensity": 0, "raman_active": false, "kinetic_energy": "O 94%", "motion": "stretches Sc–O"}, {"frequency_cm-1": 816, "symmetry": "A1g", "relative_intensity": null, "raman_active": true, "kinetic_energy": "O 99%", "motion": "stretches W–O and Sc–O"}]}, "ground_state": {"method": "r²SCAN", "program": "dft", "energy_above_hull_meV_per_atom": 0, "magnetic_order": "none"}, "notes_on_the_results": {"notes": ["The second strongest line, at 262 cm⁻¹, is 90% as strong as the strongest, so a small error could make them change places.", "The Born charges, as means over directions and each element's atoms, are 2.75 for Ba, 4.58 for Sc, 7.48 for W and −2.77 for O. A line's dipole needn't follow from the mean Born charges, since their principal values run from −4.60 to −1.81 for O."]}, "run_times": {"this_property": ["r²SCAN DFPT Γ-point phonons, permittivity and Born charges with their ground state (15 atoms, 100 k-points, further k-points of its own for the field's response): 35 s on 16 vCPUs (AMD EPYC)."]}}